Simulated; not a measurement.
{"formula": "KEuBr3", "space_group": "R-3", "property": "magnetic ground state among collinear orders", "method": {"name": "r²SCAN+rVV10", "program": "dft", "known_error": "On compounds whose moments are Eu's in our tests, it told rightly whether a magnet has a net moment or is an antiferromagnet in 40 of 65, gave a net moment to 25 of the 51 antiferromagnets, and gave moments to all 6 that have no magnetic order. Its competing phases and elements may have used any of our builds. Put on one zero, their energies agreed within 0.13 meV per atom in nine of ten, but about one magnetic run in fifty ended in another state."}, "notes": ["The moments are spins alone, and a site's is that within a sphere whose radius is about 0.4 of its atom's shortest bond.", "r²SCAN can make the volume of a compound of divalent Eu 5% too small.", "r²SCAN puts europium's filled 4f states too high, so the real gap may be much wider than r²SCAN's."], "caution": "Some of these results are doubtful; see the notes after them.", "structure": {"cell": {"a": 7.841, "c": 21.135}, "sites": [["K", "6c", 0, 0, 0.1408], ["Eu", "6c", 0, 0, 0.3435], ["Br", "18f", 0.0195, 0.3853, 0.9185]], "relaxed_in": "r²SCAN+rVV10", "starting_structure": "a calculated one from the Open Quantum Materials Database"}, "values": {"magnetic_order": "ferromagnetic", "kind_of_order_is_decided_in_this_method": false, "net_moment_μB_per_formula_unit": 7.0, "magnetisation_T": 0.43, "site_moments_μB": {"Eu": 6.9}, "list_of_orders": [{"order": "parallel spins", "energy_meV_per_magnetic_atom": 0}, {"order": "spins opposed in none of the Eu–Eu pairs at 4.55 Å and all at 6.61 Å", "energy_meV_per_magnetic_atom": 0.1}, {"order": "spins opposed in 1/3 of the Eu–Eu pairs at 4.55 Å and none at 6.61 Å", "energy_meV_per_magnetic_atom": 0.9}, {"order": "spins opposed in 1/3 of the Eu–Eu pairs at 4.55 Å and all at 6.61 Å", "energy_meV_per_magnetic_atom": 0.9}, {"order": "spins opposed in all of the Eu–Eu pairs at 4.55 Å and all at 6.61 Å", "energy_meV_per_magnetic_atom": 2.6}]}, "ground_state": {"method": "r²SCAN+rVV10", "program": "dft", "energy_above_hull_meV_per_atom": 53}, "notes_on_the_results": {"notes": ["By their coarse meshes of k-points, the list's energies can be several meV off.", "Another structure of this formula, one built by analogy with a form of KCaBr₃, in space group Cmcm, lies 28 meV per atom below the crystal.", "The magnetic order is undecided, since the lowest states are too close to rank with confidence. One of them has opposed spins and no net moment, and the values are for another.", "This is the lowest state found from nine collinear starts. The list's distances and energies, per Eu, are from rougher runs with fewer k-points, on the structure relaxed from parallel spins. With the full k-points, and relaxed only where that promised a gain, the best other state lies 0.1 meV per Eu higher. The gap depends on the order: in r²SCAN+rVV10 and on the same k-points, another state, with opposed spins and no net moment, has a gap that is 0.08 eV wider. The list leaves out further states, from +1.8 up."]}}